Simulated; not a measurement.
{"formula": "La3Pd2Zn9", "space_group": "Immm", "property": "Bader charges", "method": {"name": "r²SCAN, with Bader's analysis of the density", "program": "our DFT code", "known_error": "In our tests on over 100 crystals, our DFT code's and VASP's mean charges of an element differed by 0.01 e in the median, and by about 0.3 e at most, in perchlorates, where our DFT code's match a calculation with all the electrons."}, "notes": ["Sites are numbered by element in the order of the structure's list, and are given only where an element's atoms differ by 0.05 e or more.", "A Bader charge is not an oxidation state: in a salt it's usually smaller, and in an alloy it also counts how the atoms share the space.", "Our own script averages the atoms' charges, and gives any maximum of the density on a bond between two like atoms of a non-metal or metalloid to those atoms.", "Electrons between the atoms, as in an electride, count as an atom's unless the density has a maximum there."], "values": {"mean_charges_e": {"La": 1.4, "Pd": -0.83, "Zn": -0.28}, "charges_of_unlike_sites_e": {"Zn1": -0.1, "Zn2": -0.28, "Zn3": -0.33}, "mean_basin_volumes_Å3": {"La": 22.3, "Pd": 21.4, "Zn": 17.5}}, "structure": {"cell": {"a": 4.402, "b": 9.093, "c": 13.353}, "sites": [["La", "2a", 0, 0, 0], ["La", "4i", 0, 0, 0.305], ["Pd", "4h", 0, 0.2087, 0.5], ["Zn", "2d", 0.5, 0, 0.5], ["Zn", "8l", 0, 0.2844, 0.1255], ["Zn", "8l", 0, 0.3547, 0.3323]], "relaxed_in": "r²SCAN", "starting_structure": "a calculated one from the Alexandria database"}, "ground_state": {"method": "r²SCAN", "program": "our DFT code", "energy_above_hull_meV_per_atom": 30, "magnetic_order": "none"}, "run_times": {"this_property": ["Our DFT code, r²SCAN single point with Bader charges (14 atoms, 324 k-points): 19 s on 16 vCPUs (AMD EPYC)."]}}